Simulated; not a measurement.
{"formula": "SrAg6Ga2", "space_group": "P4/mmm", "property": "optical response and colour of a metal", "method": {"name": "r²SCAN", "program": "dft", "known_error": "In our tests on 21 metals, its reflectance near 633 nm missed the measured one by 4 percentage points in the median, but by 19 to 28 in copper, TiN and AuAl₂, and in an earlier test by 38 in VN."}, "notes": ["The spectrum is that of independent particles, without local fields or spin–orbit coupling. The free electrons' damping isn't calculated, but taken as 0.1 eV. The transitions between bands are smeared by 0.1 eV, and their lifetimes, which would smooth peaks and dips, are left out.", "A reflectance is a flat surface's at normal incidence, and the colour is that of its mirror reflection in daylight. They and ε are means over polarisations. The film is free-standing and has that mean ε, and the sunlight is AM1.5G. The sphere is far smaller than the wavelength, and a value for a range is a mean over photon energy.", "r²SCAN puts the filled d bands of Ag too high, so any transitions from them begin too low, in a true metal by some tenths of an eV.", "The lowest plasmon is taken as the first energy at which ε₁ rises through zero with an ε₂ under 2, or under 5 if that zero is sharp. The strongest peak of energy loss can lie far higher."], "structure": {"cell": {"a": 4.455, "c": 8.959}, "sites": [["Sr", "1a", 0, 0, 0], ["Ag", "1b", 0, 0, 0.5], ["Ag", "1d", 0.5, 0.5, 0.5], ["Ag", "4i", 0, 0.5, 0.2995], ["Ga", "2h", 0.5, 0.5, 0.1437]], "relaxed_in": "r²SCAN", "starting_structure": "a calculated one from the Alexandria database"}, "values": {"unscreened_plasma_energy_of_free_electrons_eV": 5.6, "least_unscreened_plasma_energy_over_polarisations_eV": 4.95, "polarisation_of_plasmon_and_onset": "across c", "lowest_plasmon_eV": 7.88, "interband_onset_eV": null, "reflectance_percent": {"450 nm": 68, "550 nm": 74, "633 nm": 76, "650 nm": 76}, "permittivity_at_633_nm": {"ε1": -16, "ε2": 11}, "interband_ε2": {"0.5 eV": 96, "0.75 eV": 79, "1 eV": 39, "1.25 eV": 22, "1.5 eV": 18, "2 eV": 10, "3 eV": 4.1, "5 eV": 4.3}, "plasmonic_quality_−ε1/ε2_at_633_nm": 1.4, "colour_CIELAB": {"L*": 89, "a*": 0, "b*": 4, "C*": 4}, "sunlight_absorbed_by_an_opaque_piece_percent": 23, "daylight_through_a_10_nm_film_percent": 35, "width_of_hyperbolic_range_eV": 0.0, "absorption_of_a_small_sphere_in_water_um2_per_um3": {"400 to 700 nm": 25, "700 to 1350 nm": 3.4}, "mean_interband_ε2_from_800_to_2500_nm": 48}, "ground_state": {"method": "r²SCAN", "program": "dft", "energy_above_hull_meV_per_atom": 29, "magnetic_order": "none"}, "notes_on_the_results": {"notes": ["The free electrons' plasma energy is 5.60 eV (5.9 across c and 4.9 along c). The plasmon is given for light polarised across c, where the crystal conducts best. With the transitions between bands, the lowest plasmon lies at 7.88 eV, where that polarisation's ε₁ rises through zero and ε₂, with the free electrons' part, is 1.8. By axis, the lowest plasmons are: 7.88 eV across c and 7.58 eV along c.", "Up to 8 eV, the mean ε₂ of the transitions between bands has a local peak of 4.7 at 4.6 eV. For light polarised across c, the ε₂ of the transitions between bands is already over 1 at 0.3 eV, the lowest energy that is looked at, so no onset is given. A clear window, in which it stays under 1 just above the plasmon, is looked for only where the plasmon lies under 5 eV.", "At 633 nm, by axis, ε is −13 + 13i across c and −21 + 7.5i along c. Depending on the polarisation, it reflects 71% across c and 87% along c, a contrast of 17 points by the unrounded values.", "Between 0.5 and 5 eV, a small sphere of it in water absorbs with its most prominent peak at 3.48 eV, where its cross-section for each volume is 116 μm² per μm³ and ε is −2.9 + 2.9i. The sphere's plasmon needs ε₁ near −3.5 and a small ε₂.", "From 7.58 eV to 7.87 eV, ε₁ is negative for one polarisation and positive for another. But to count as hyperbolic it has to be larger in size than ε₂ in both, and no such range is 0.05 eV wide. Within that stretch it comes nearest at 7.75 eV, where ε is −0.13 + 1.9i across c and 0.13 + 1.8i along c."]}, "run_times": {"this_property": ["r²SCAN single point with independent-particle optics (9 atoms, 384 k-points, 192-point k-mesh for the optics, 136 bands, k·p interpolation between the k-points): 91 s on 4 vCPUs (AMD EPYC)."]}}